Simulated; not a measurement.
{"formula": "AcOF", "space_group": "R-3m", "property": "orbital make-up of the electronic states", "method": {"name": "r²SCAN, with Löwdin's projections of the states", "program": "our DFT code", "known_error": "In our tests on 61 crystals, our DFT code and VASP agreed within 0.05 eV on a centre and 1 point on a share nine times in ten, but another choice of orbitals often changes a share by 10 to 60% of itself, and typically moves a centre by 0.1 eV, or by 0.3 for an early metal's d and 0.7 for a metal's p."}, "notes": ["Our DFT code projects the states on free atoms' orbitals, made orthogonal by Löwdin's method, and our own script averages over energy, so counts and shares are approximate.", "A shell's centre is the mean energy of the middle 80% of its filled states, over all its element's atoms, and its marks are the means around their 10% and 90% points. Its count includes its share of the bonds, so a formally empty shell has one too.", "What a shell has below the lowest energy that is counted, as in the 2s bands of N, O and F, is left out, so its count can be short.", "Energies are from the valence-band top, and states are counted down to −12 eV. A shell may have gaps between its marks, so its centre is a mean and needn't be a level. Weight in a distant band can pull a mark far out, and the centre too.", "The shares of the highest filled and the lowest empty state are means over any states that are degenerate with them. Those within 0.3 eV can differ, since a flatter band nearby can outweigh that state.", "The d shell of Ac is wide enough to take in part of the neighbours' states, so its weight in the filled states can be too high.", "The f shell of Ac is empty in the free atom, so its count is mixed in from other states, and its weight in the filled states depends much on the projection.", "r²SCAN puts the empty f levels of Ac too low, so their share of the lowest empty states can be too high.", "The values leave out spin–orbit coupling.", "The remaining notes are on the crystal's structure and ground state.", "The gap in r²SCAN is typically 20 to 30% too narrow, by our tests."], "caution": "Some of these results are doubtful; see the notes after them.", "structure": {"cell": {"a": 4.198, "c": 20.951}, "sites": [["Ac", "6c", 0, 0, 0.2423], ["O", "6c", 0, 0, 0.1229], ["F", "6c", 0, 0, 0.3707]], "relaxed_in": "r²SCAN", "starting_structure": "a calculated one from the Open Quantum Materials Database"}, "values": {"filled_shells": {"Ac 6d": {"electrons_per_atom": 1.0, "centre_eV": -2.27, "lower_mark_eV": -4.5, "upper_mark_eV": -0.8}, "Ac 5f": {"electrons_per_atom": 0.4, "centre_eV": -1.82, "lower_mark_eV": -4.8, "upper_mark_eV": -0.5}, "O 2p": {"electrons_per_atom": 4.7, "centre_eV": -1.03, "lower_mark_eV": -1.7, "upper_mark_eV": -0.4}, "F 2p": {"electrons_per_atom": 5.5, "centre_eV": -4.03, "lower_mark_eV": -4.5, "upper_mark_eV": -3.3}}, "shares_within_0.3_eV_of_the_valence_band_top_percent": {"O 2p": 87, "Ac 5f": 4, "Ac 6d": 3, "F 2p": 1, "the rest": 5}, "shares_within_0.3_eV_of_the_conduction_band_bottom_percent": {"Ac 5f": 6, "O 2p": 1, "F 2p": 1, "the rest": 92}, "shares_of_the_highest_filled_state_percent": {"O 2p": 89, "Ac 5f": 3, "Ac 6d": 2, "the rest": 5}, "shares_of_the_lowest_empty_state_percent": {"Ac 5f": 5, "the rest": 94}}, "ground_state": {"method": "r²SCAN", "program": "our DFT code", "energy_above_hull_meV_per_atom": 0, "magnetic_order": "none"}, "notes_on_the_results": {"notes": ["The rest of the states lies in shells that aren't named, such as most elements' outer s, or in no orbital, as between the atoms. At the conduction-band bottom it is so large that the named shells are a poor description. Most metals' empty p shells aren't projected on, so their neighbours' counts and shares take in part of that weight."]}, "run_times": {"this_property": ["Our DFT code, r²SCAN single point with density of states (6 atoms, 7×7×7 k-mesh, 16×16×16 k-mesh for the density of states): 16 s on 16 vCPUs (Intel Xeon)."]}}